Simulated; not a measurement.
{"formula": "RbHf2(PO4)3", "space_group": "R-3c", "property": "refractive index and optical absorption", "method": {"name": "r²SCAN by independent particles, moved to HSE06's gap, without excitons, local fields, phonons or spin–orbit coupling", "program": "dft", "known_error": "In our tests on 54 crystals with direct gaps over 1.2 eV, it missed the refractive index measured below the gap by 3% on average, while Abbe numbers were about a quarter too high, and absorption near the edge was often only half the measured."}, "notes": ["The onsets share the error of HSE06's gap. In our tests on 19 crystals other than halides to which it gave over 6 eV, HSE06 missed the measured gap, mostly an edge of absorption, by 0.65 eV on average, and was usually too narrow.", "Coordinates of k are in the reciprocal axes of the conventional cell.", "The remaining notes are on the crystal's structure and ground state.", "The gap in r²SCAN is typically 20 to 30% too narrow, by our tests."], "structure": {"cell": {"a": 8.658, "c": 24.414}, "sites": [["Rb", "6b", 0, 0, 0], ["Hf", "12c", 0, 0, 0.1513], ["P", "18e", 0.2847, 0, 0.25], ["O", "36f", 0.0262, 0.2011, 0.9001], ["O", "36f", 0.0562, 0.2145, 0.2008]], "relaxed_in": "r²SCAN", "starting_structure": "a calculated one from the Materials Cloud three-dimensional crystals database, as copied in the data set Massive Atomic Diversity"}, "values": {"refractive_index_at_long_wavelengths": 1.64, "electronic_permittivity": 2.7, "refractive_index_at_589_nm": 1.66, "refractive_index_at_589_nm_by_polarisation": {"across c": 1.65, "along c": 1.67}, "birefringence_at_long_wavelengths": 0.021, "birefringence_at_589_nm": 0.022, "abbe_number": 60, "onset_of_direct_absorption_at_1_per_μm_eV": 7.25, "onset_above_band_gap_eV": 0.18, "onset_of_direct_absorption_at_10_per_μm_eV": 7.37, "direct_absorption_at_589_nm_per_μm": 0, "efficiency_of_an_ideal_solar_cell_0.5_μm_thick_by_direct_absorption_percent": 0.0}, "ground_state": {"method": "r²SCAN", "program": "dft", "energy_above_hull_meV_per_atom": 0, "magnetic_order": "none"}, "notes_on_the_results": {"notes": ["Every transition is moved up by 1.23 eV, which makes the least direct gap 7.09 eV, as in HSE06. The band gap in HSE06 is 7.07 eV, and without phonons nothing is absorbed between the two.", "The transition across r²SCAN's least direct gap, at a point near k = (0, 0, 0.67), is weak: its Kane energy 2|p|²/m is 0.01 eV, as a mean over polarisations (0.00 across c and 0.04 along c). The first transition at that point whose mean Kane energy is 1 eV or more lies 0.40 eV higher.", "The polarisations' onsets lie close together: their spread, from where one reaches 1 per μm to where all do, is 0.05 eV.", "Up to 14 eV, the mean ε₂, smoothed by 0.1 eV, has peaks of 3.6 at 8.1 eV, 2.2 at 9.5 eV and 3.1 at 12.5 eV."]}, "run_times": {"this_property": ["HSE06 single point with band energies (36 atoms, 16 k-points, bands at 4 k-points): 66 s on 16 vCPUs (AMD EPYC).", "r²SCAN single point with independent-particle optics, 2 runs (36 atoms, 50 k-points): 54 s (1 k-point for the optics, 96 empty bands) and 20 min (139 empty bands, k·p interpolation between the k-points) on 4 vCPUs (AMD EPYC).", "Together these used 99 vCPU-minutes."]}}